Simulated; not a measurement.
{"formula": "Ta3S2", "space_group": "Aem2", "property": "dilute substitutional solute", "of": {"solute": "Au"}, "method": {"name": "r²SCAN supercell, relaxed in a fixed cell and corrected for its strain", "program": "dft", "known_error": "In pure non-magnetic metals, plain r²SCAN missed 22 measured heats of solution by 0.13 eV on average and up to 0.5, 32 changes of volume by 0.6 Å³ and up to 3.8, with transition metals' the worst, and 18 bindings with a vacancy by 0.07 eV and up to 0.2, and all three heats at saturation were 0.3 to 0.7 eV too high; no compound was checked."}, "notes": ["One atom of Au took the place of one of S or Ta in a supercell of 60 atoms that repeats every 9.4 Å, and the atoms were relaxed in the fixed cell. Each of six unlike sites was calculated.", "An element's sites are numbered in the order in which the structure lists them.", "The values leave out spin–orbit coupling."], "caution": "Some of these results are doubtful; see the notes after them.", "structure": {"cell": {"a": 7.497, "b": 17.327, "c": 5.645}, "sites": [["Ta", "4c", 0.0055, 0.25, 0], ["Ta", "4c", 0.3423, 0.25, 0.2669], ["Ta", "8d", 0.1045, 0.1082, 0.2517], ["Ta", "8d", 0.2802, 0.1669, 0.7445], ["S", "8d", 0.1717, 0.0412, 0.8773], ["S", "8d", 0.4155, 0.1172, 0.3749]], "relaxed_in": "r²SCAN", "starting_structure": "a measured one from the Crystallography Open Database"}, "values": {"replaces": "S", "site": ["S", "8d", 0.1717, 0.0412, 0.8773], "heat_of_solution_from_its_element_eV": 0.95, "chemical_potential_of_the_replaced_atom_for_that_heat_from_its_element_eV": -2.18, "heat_of_solution_at_saturation_eV": 1.37, "change_of_volume_Å3_per_solute_atom": 0.3}, "ground_state": {"method": "r²SCAN", "program": "dft", "energy_above_hull_meV_per_atom": 0, "magnetic_order": "none"}, "notes_on_the_results": {"notes": ["Its heat of solution on S1 is 0.95 eV, counted from fcc Au (space group Fm-3m). That is for the growth of the host that favours the solute most, with a chemical potential, counted from the element at 0 K, of −2.18 eV for S, in equilibrium with solid Ta₆S from the Materials Project. The heat would be 0.99 eV on S2, 2.44 eV on Ta1, 2.79 eV on Ta2, 3.10 eV on Ta4 and 3.40 eV on Ta3, in the growth that favours each. So those differences needn't be site preferences. The Au prefers the site of S1 to that of Ta1 by 1.68 eV where the host is grown poorest in S, and the site of S1 to that of Ta1 by 1.19 eV where it is poorest in Ta. At saturation the heat on S1 is 1.37 eV, with chemical potentials, counted from the elements at 0 K, of −0.12 eV for Au and −1.89 eV for S, in equilibrium with solid Ta₃Au₂ (structure by analogy). That heat depends on how stable solid Ta₃Au₂ really is, for which only a predicted structure was used. The higher the heat at saturation, the less dissolves.", "With the Au on S1, relaxing moves the nearest atoms: 4 Ta by between 0.06 Å inwards and 0.11 Å outwards. The Au ends 0.63 Å off the site, and as nearest neighbours has 4 Ta at 2.67 to 3.04 Å and 4 S at 2.73 to 3.16 Å. By the cell's stress and the host's bulk modulus, each atom of Au would swell the crystal by 0.3 Å³, or 1% of a mean atom's volume. This state has no moments, and no run started with one on the solute.", "On S2 the Au would change the volume by −1.3 Å³, ends 0.62 Å off the site, and has 4 Ta at 2.70 to 2.92 Å and 4 S at 2.88 to 3.11 Å. On Ta1 it would change the volume by −3.3 Å³, and has 12 Ta at 2.80 to 2.98 Å. On Ta2 it would change the volume by −1.7 Å³, and has 2 S at 2.80 Å and 10 Ta at 2.82 to 3.23 Å. On Ta4 it would change the volume by +3.0 Å³, and has 8 Ta at 2.69 to 3.22 Å and 3 S at 2.70 to 2.88 Å.", "No site between the atoms was calculated. Each cell was relaxed again after the Au had been pushed 0.3 Å off its place, so that no symmetry could hold it. That gained no more than 0.02 eV. A lower form may still have been missed. Zero-point motion and the entropy of vibrations are left out.", "Only the neutral solute was calculated. The host's bands only touch or overlap slightly, so the real crystal may have a gap, and a charged solute may then cost less.", "The remaining notes are on the crystal's structure and ground state.", "The ground state's bands, in r²SCAN, touch or overlap only slightly, and that functional can close a real gap."]}, "run_times": {"this_property": ["Choice of a supercell: 2 s on 16 vCPUs (AMD EPYC).", "r²SCAN single point, 15 runs: from 67 s (60 atoms, 18 k-points, spin-polarised) to 4.9 min (60 atoms, 144 k-points) on 16 vCPUs (AMD EPYC), summing to 36 min.", "r²SCAN relaxation in a fixed cell, 18 runs (60 atoms, 18 k-points): from 38 s (5 steps) to 2.1 min (7 steps) on 16 vCPUs (AMD EPYC), summing to 23 min.", "Together these used 16 vCPU-hours.", "Its runs, timed or not, include those on the perfect crystal, but not any shared ones behind its elements' energies and its competing phases."]}}